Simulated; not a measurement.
{"formula": "Rh2O2F3", "space_group": "C2/c", "property": "band gap", "method": {"name": "HSE06, without phonons or spin–orbit coupling", "program": "dft", "known_error": "In our tests HSE06 left no gap in two magnets that are measured to have one of about 1 eV or more."}, "notes": ["The calculation keeps the crystal's symmetry, so it could miss a gap that needs orbitals or charges to order, or atoms to pair.", "Spin–orbit coupling, which is left out, can open a gap in a partly filled 4d or 5d shell.", "An atomic sphere holds only a third to three quarters of a 4d or 5d ion's spin.", "The remaining notes are on the crystal's structure and ground state.", "Without a U, r²SCAN can turn an insulating oxide or halide with moments into a metal.", "r²SCAN can give a metal moments that are too large, or that the real one lacks, and can choose the wrong order."], "caution": "The crystal's structure or ground state is in some doubt; see the notes after the results.", "values": {"band_gap_eV": 0.0, "sizes_of_the_largest_moments_within_atomic_spheres_μB": {"Rh": 0.24, "O": 0.18}}, "structure": {"cell": {"a": 12.363, "b": 4.679, "c": 5.409, "beta": 100.94}, "sites": [["Rh", "8f", 0.1516, 0.2404, 0.2911], ["O", "8f", 0.2018, 0.092, 0.632], ["F", "4e", 0, 0.0676, 0.25], ["F", "8f", 0.0978, 0.4167, 0.951]], "relaxed_in": "r²SCAN", "starting_structure": "a guess, made by putting other elements into another crystal's structure, and relaxing or resizing it with learned potentials"}, "ground_state": {"method": "r²SCAN", "program": "dft", "energy_above_hull_meV_per_atom": 0, "band_gap_eV": 0.0, "magnetic_order": "antiferromagnetic", "kind_of_order_is_decided_in_this_method": false}, "notes_on_the_results": {"notes": ["The valence and conduction bands overlap, by at least 0.14 eV.", "The remaining notes are on the crystal's structure and ground state.", "The magnetic order is undecided, since the lowest states are too close to rank with confidence."]}, "run_times": {"this_property": ["HSE06 single point with band energies, 2 runs (28 atoms, 50 k-points, bands at 11 k-points, spin-polarised): 16 to 18 min each on 16 vCPUs (AMD EPYC).", "PBEsol+U single point, 6 runs (28 atoms, 9 k-points, spin-polarised): 7 to 12 s each on 4 vCPUs (AMD EPYC), summing to 53 s.", "PBEsol+U search for the lowest filling of the orbitals (28 atoms, 9 k-points, spin-polarised, light settings): 21 s on 4 vCPUs (AMD EPYC).", "Together these used 9.2 vCPU-hours."]}}